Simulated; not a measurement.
{"property": "capture of carriers at a defect's level", "host": "β-Si₃N₄", "formula": "Si3N4", "space_group": "P6_3/m", "defect": "Mg on a site of Si next to Si on a site of N", "symbol": "Mg_Si–Si_N", "level": "(-1/-2)", "lies_on": "site 2 of N's 2 kinds (3 Si at a mean 1.74 Å in the crystal)", "series": ["Capture at the levels of Mg_Si–Si_N in β-Si₃N₄", "Capture at the (-1/-2) level of Mg_Si in β-Si₃N₄, alone and with a neighbouring defect", "Capture at the (-1/-2) level of Si_N in β-Si₃N₄, alone and with a neighbouring defect"], "method": "Every value is calculated by DFT, and not measured, in our plane-wave PAW DFT code. Each is under its method's name: the screened hybrid HSE06; DD-r²SCAN, which is r²SCAN with a share of 1/ε∞ = 0.248 of unscreened exact exchange; the middle-range hybrid HISS; or plain r²SCAN, whose gap is too narrow. The cell has 168 sites, on r²SCAN's lattice, with one mean-value k-point and smooth cutoffs centred on 480 eV (HSE06 and HISS) and 510 eV (DD-r²SCAN and r²SCAN). Each charge's start came from a search of many sites, shapes and spins in r²SCAN and HSE06, on an earlier build. HSE06 relaxed those starts. To find two states that a downhill path joins, one charge's structure is then given the other charge and relaxed. Each method relaxed both states at those spins, and followed each along the line through the minima, with closed shells kept unpolarised. Lower electronic states were searched for at both minima's structures, and not at the other points. The points take a looser SCF tolerance than the default, which moved a test's energy by under 0.2 meV. Where the carrier leaves its orbital on the defect, the difference of the two curves is extended as a straight line. Levels have Kumagai and Oba's correction (Phys. Rev. B 89, 195205), and count from that method's own band edges. The ions beyond the cell are added, as a second vibration that a point charge displaces, to the relaxation energies, Huang–Rhys factors, light, barriers and cross-sections. Cross-sections follow Alkauskas, Yan and Van de Walle (Phys. Rev. B 90, 075202), on each method's anharmonic curves. All take HSE06's electron–phonon coupling with the bands within 26 meV of the edge, uncorrected for the cell's charge, and a point charge's Sommerfeld factor at HSE06's harmonic mean mass. That analysis is by our own code. There is no spin–orbit coupling, dispersion term, vibrational entropy or narrowing of the gap by vibrations.", "lab_check": {"result": "This kind missed most of the marks that were set before it was compared with measurements. Only its levels passed. The figures are HSE06's, mostly for Si, Ge and GaN, and no gate oxide or silicon nitride was checked.", "levels": "Passed in HSE06 and DD-r²SCAN, and missed in the other two. 55 of 57 were found, and missed by 0.13 eV on average (10% of the gap), and by up to 0.67. DD-r²SCAN's missed by 0.13, HISS's by 0.18 and r²SCAN's by 0.28. Differences within a host missed by 0.14 eV, which is 90% of their mean size, though those over 0.2 eV had the right sign in 93% of pairs. The only three in oxides (Ga₂O₃ and ZnO) were all about 0.4 eV too shallow (34 to 71% of their depth). HSE06's gaps of GaN and AlN are 8% too narrow, and the other hybrids' 5 to 16% too wide. Oxides' gaps may be further off.", "relaxation_energies": "Missed. 20 were too large by 0.17 eV on average (53% of the measured mean), as an offset and not a factor, and the other hybrids' were larger still. In GaN about 0.07 eV of that comes from how the measured ones are defined. Changes within a host were good to 28%, and those over 0.1 eV had the right sign in 96% of pairs. Ten phonon energies were 37% too low, largely as they leave out the ions beyond the cell.", "light": "Missed. All 16 energies were too low, by 0.45 eV on average (17%; DD-r²SCAN's missed by 12% and HISS's by 11%) and by up to 1.3 in ZnO, though changes over 0.2 eV within a host all had the right sign. Ten widths in GaN were within 11% on average, but their order was unreliable.", "cross_sections": "Missed badly. 30 of 44 got a value. The 16 that release under three times their relaxation energy were off by a median factor of 10, and by up to 10⁵. The other 14 were off by a median factor of about 6,000, and by up to 10¹⁰ or more, nearly all too low, as were all 7 at attractive centres.", "barriers": "Missed. The cross-sections' own had a value for only 11, which missed by 0.02 eV on average, or as much as their size. Of the 16 classical barriers on the curves, 8 were under 0.1 eV, and the rest were 0.12 to 2.3 eV. So a high barrier or a small cross-section here doesn't show that the real capture is slow."}, "known_error": "A random sample, of 69 levels of 25 defects, was repeated in HSE06 in a cell about twice as large, at one k-point. In gaps over 2 eV the levels moved by 0.3% of the gap on average, the relaxation energies by 1.5% of their mean and the barriers by 5% of theirs. In narrower gaps those were 1.3%, 7% and 27%, the last mostly in a few cases. Cross-sections typically moved under twofold, but at worst by over 10⁵ (in Ge). By the later, fuller set of those repeats, about one in nine distances between the minima, and one in seven Huang–Rhys factors, moved by 10% or more. Searching 26 crossings in all coordinates changed their barriers by about 20% of their mean, and lowered 5 by over 0.1 eV. In a small cell, VASP's HSE06 repeated 172 sums of the two relaxation energies to 0.3% of their mean in the wider gaps, and to 0.5% in the narrower. In one more it ended in another electronic state, and was 55% higher. A barrier that rests on an extended curve is rough. Searching 61 defects again, with three times the random moves, found a lower state at 7 of their 183 stable charges (4%).", "definitions": "Q is the mass-weighted distance along the straight line from the higher charge's minimum (x = 0) to the lower's (x = 1). A charge's relaxation energy is its energy at the other's structure above its own minimum. Its phonon energy is from the cell's curvature along Q about that minimum, and its Huang–Rhys factor counts the phonons in its relaxation. A barrier on the curves is the least classical energy at which the two states meet, with the carrier at its band's edge. Tunnelling or a crossing off the line can make a real activation energy far lower, and a repulsive centre's field adds to it. Marcus's is (released − λ)²/4λ, for the mean relaxation energy λ, where the two are within twofold. A capture is inverted if it releases more than the final charge's relaxation energy. Light's energies are vertical ones, between the level and that band's edge. They're given where they lie in the gap and both charges keep the carrier on the defect, and don't show that it glows. A width is at half height, for a Gaussian. It takes one vibration along the line for all those in the cell, and so is narrower than they would give wherever soft and stiff ones both take part. A cross-section is for direct capture by many phonons alone, into one final structure, and is the coefficient over √(3kT/m), with the density-of-states mass. It leaves out capture through excited or hydrogen-like states, other vibrations, Auger capture and light, so a real one can be far larger. The carrier is taken to be in its band, though many oxides trap holes by themselves. A host's atom between the sites, with an empty site beside it, has sometimes just swung aside by about 1 Å, with its bonds whole. A small v is a vacancy.", "notes_with_values_in_HSE06_unless_they_name_another_method": ["Some of these results are doubtful; see the notes after them."], "band_gap_eV": {"HSE06": 5.77, "DD-r²SCAN": 6.95, "HISS": 6.62, "r²SCAN": 4.99}, "level_above_valence_band_eV": {"HSE06": 3.9, "DD-r²SCAN": 4.29, "HISS": 4.32, "r²SCAN": 3.19}, "distance_between_the_minima_u½Å": {"HSE06": 3.26, "DD-r²SCAN": 3.27, "HISS": 3.34, "r²SCAN": 3.15}, "longest_move_of_an_atom_Å": {"HSE06": 0.49, "DD-r²SCAN": 0.48, "HISS": 0.49, "r²SCAN": 0.47}, "part_of_each_relaxation_energy_from_ions_beyond_the_cell_eV": 0.21, "states": [{"charge": -1, "net_spin_μB": 0, "structure_in_HSE06": "One Si lies between the sites, with 1 N at 2.09 Å, 2 Si at 2.26 to 2.40 Å and 1 Mg at 2.61 Å. One Mg lies 0.91 Å from a 4-fold site of Si, with 4 N at 1.87 to 2.13 Å. A 3-fold site of N is empty, 1.37 Å from the Si and 2.63 Å from the Mg. Those two atoms are 2.61 Å apart.", "relaxation_energy_eV": {"HSE06": 1.11, "DD-r²SCAN": 1.11, "HISS": 1.14, "r²SCAN": 1.03}, "phonon_energy_meV": {"HSE06": 37, "DD-r²SCAN": 36, "HISS": 36, "r²SCAN": 35}, "Huang_Rhys_factor": {"HSE06": 26.0, "DD-r²SCAN": 27.0, "HISS": 27.0, "r²SCAN": 25.0}}, {"charge": -2, "net_spin_μB": 1, "structure_in_HSE06": "One Si lies between the sites, with 3 Si at 2.21 to 2.84 Å, 1 Mg at 2.46 Å and 4 N at 2.79 to 2.83 Å. One Mg lies 0.75 Å from a 4-fold site of Si, with 4 N at 1.89 to 2.29 Å and 1 Si at 2.46 Å. A 3-fold site of N is empty, 1.16 Å from the Si and 2.48 Å from the Mg. Those two atoms are 2.46 Å apart.", "relaxation_energy_eV": {"HSE06": 1.51, "DD-r²SCAN": 1.63, "HISS": 1.7, "r²SCAN": 1.46}, "phonon_energy_meV": {"HSE06": 33, "DD-r²SCAN": 34, "HISS": 34, "r²SCAN": 33}, "Huang_Rhys_factor": {"HSE06": 41.0, "DD-r²SCAN": 43.0, "HISS": 45.0, "r²SCAN": 39.0}}], "electron_capture": {"reaction": "Mg_Si–Si_N(-1) + e⁻ → Mg_Si–Si_N(-2)", "centre": "repulsive", "energy_released_eV": {"HSE06": 1.87, "DD-r²SCAN": 2.66, "HISS": 2.3, "r²SCAN": 1.8}, "barrier_rests_on_an_extended_curve_in": "HSE06, HISS and r²SCAN", "barrier_on_the_curves_eV": {"HSE06": 0.03, "HISS": 0.07, "r²SCAN": 0.03}, "Marcus's_barrier_eV": {"HSE06": 0.06, "DD-r²SCAN": 0.3, "HISS": 0.14, "r²SCAN": 0.06}, "emitted_light_eV": {"HSE06": 0.36, "DD-r²SCAN": 1.03, "HISS": 0.6, "r²SCAN": 0.35}, "its_width_at_0_K_eV": {"DD-r²SCAN": 0.62}, "absorbed_light_that_frees_the_carrier_eV": {"HSE06": 2.98, "DD-r²SCAN": 3.77, "HISS": 3.44, "r²SCAN": 2.83}, "doubts_on_the_cross_section": "With the coupling at Mg_Si–Si_N(-1) instead, HSE06 gives 6e-20 cm².", "direct_multiphonon_cross_section_at_300_K_cm²": {"HSE06": 2.2e-18, "DD-r²SCAN": 2.7e-20, "HISS": 7.9e-19, "r²SCAN": 2.2e-18}, "its_range_among_the_hybrids_in_decades": 1.9, "in_HSE06": {"coupling_eV_per_u½Å": 0.012, "coupling_taken_at": "Mg_Si–Si_N(-2)", "Sommerfeld_factor_at_300_K": 0.0019, "coefficient_at_300_K_cm³_per_s": 3e-11, "cross_section_cm²": {"150 K": 3e-19, "450 K": 5.5e-18}, "its_activation_energy_near_300_K_eV": 0.06}}, "hole_capture": {"reaction": "Mg_Si–Si_N(-2) + h⁺ → Mg_Si–Si_N(-1)", "centre": "attractive", "energy_released_eV": {"HSE06": 3.9, "DD-r²SCAN": 4.29, "HISS": 4.32, "r²SCAN": 3.19}, "barrier_on_the_curves_eV": {"HSE06": "over 2.5", "DD-r²SCAN": "over 2.5", "HISS": "over 2.5", "r²SCAN": "over 2.5"}, "Marcus's_barrier_eV": {"HSE06": 1.27, "DD-r²SCAN": 1.56, "HISS": 1.48, "r²SCAN": 0.76}, "emitted_light_eV": {"HSE06": 2.78, "DD-r²SCAN": 3.18, "HISS": 3.18, "r²SCAN": 2.16}, "its_width_at_0_K_eV": {"HSE06": 0.48, "DD-r²SCAN": 0.47, "HISS": 0.47, "r²SCAN": 0.47}, "absorbed_light_that_frees_the_carrier_eV": {"HSE06": 5.41, "DD-r²SCAN": 5.92, "HISS": 6.02, "r²SCAN": 4.64}, "doubts_on_the_cross_section": "In HSE06 the capture releases over three times its relaxation energy, where one vibration gives far too little, and other routes usually take over. An attractive centre often captures much faster through its hydrogen-like states.", "direct_multiphonon_cross_section_at_300_K_cm²": {"HSE06": "under 1e-24", "DD-r²SCAN": "under 1e-24", "HISS": "under 1e-24", "r²SCAN": 6e-24}, "in_HSE06": {"coupling_eV_per_u½Å": 0.017, "coupling_taken_at": "Mg_Si–Si_N(-1)", "Sommerfeld_factor_at_300_K": 41.0}}, "agreement_between_methods": {"the_level_lies": {"in the gap's upper half": "HSE06, DD-r²SCAN, HISS and r²SCAN"}, "the_lower_barrier_on_the_curves_is": {"the electron's": "HSE06, DD-r²SCAN, HISS and r²SCAN"}, "the_electron's_capture_is": {"inverted": "HSE06, DD-r²SCAN, HISS and r²SCAN"}, "the_hole's_capture_is": {"inverted": "HSE06, DD-r²SCAN, HISS and r²SCAN"}, "range_of_λ_among_the_hybrids_as_percent_of_its_mean": 8}, "atoms_in_HSE06": {"orbital_that_takes_the_carrier": "By Löwdin's projections at x = 0.4 and one k-point, which can make like atoms differ, it has 51% on Si1 (mostly p), 10% on N3 (mostly p) and 5% on N5 (mostly p), and 2% on the half of the atoms that is furthest from the defect.", "bonds_and_near_distances_that_change_most_Å_from_-1_to_-2": ["N3–Si1 2.092 → 2.791", "Si2–Si1 2.398 → 2.209", "N4–Mg1 2.132 → 2.287", "Si1–Mg1 2.614 → 2.465", "Si4–N3 1.745 → 1.656", "Si5–N3 1.741 → 1.654"], "columns": "atom | place at x = 0, in Å from the defect's middle | move to x = 1, in Å | moments at x = 0 and 1, in μB | Bader charges likewise", "nearest_atoms": ["Si1 | 0.82 0.67 0.18 | -0.17 0.11 -0.22 | 0.00 0.41 | 0.81 0.50", "Mg1 | -0.33 -1.65 -0.14 | 0.04 0.15 0.10 | 0.00 0.09 | 1.68 1.67", "Si2 | -0.47 1.78 -1.50 | 0.00 0.13 -0.06 | 0.00 0.06 | 2.09 1.78", "Si3 | -0.45 1.96 1.53 | -0.02 -0.05 -0.04 | 0.00 0.06 | 1.86 1.78", "N1 | -2.19 -1.57 -0.04 | 0.01 0.01 -0.01 | 0.00 0.01 | -2.39 -2.39", "N2 | 0.65 -1.33 -1.74 | -0.04 -0.09 -0.02 | 0.00 0.05 | -2.36 -2.36", "N3 | 0.64 -1.00 1.43 | -0.03 -0.42 0.25 | 0.00 0.05 | -2.36 -2.36", "N4 | -0.54 -3.77 -0.05 | 0.02 0.00 0.01 | 0.00 0.00 | -2.42 -2.42", "N5 | 0.84 3.01 -1.48 | -0.03 0.14 -0.09 | 0.00 0.05 | -2.37 -2.39", "N6 | 0.82 3.19 1.49 | -0.01 -0.04 0.00 | 0.00 0.05 | -2.39 -2.39", "Si4 | 2.15 -1.87 1.42 | 0.01 -0.09 0.06 | 0.00 0.01 | 3.18 3.19", "Si5 | -0.29 -0.69 2.87 | 0.01 -0.07 0.05 | 0.00 0.01 | 3.18 3.19"]}, "curves_in_HSE06": {"columns": "x | Q in u½Å | the cell's energy in eV above its own minimum, of Mg_Si–Si_N(-1) | of Mg_Si–Si_N(-2). Brackets mark a point that the curve leaves out, as one charge's electrons are changing their state there or before it, and a dash one that wasn't obtained.", "points": ["-0.83 | -2.71 | 2.685 | –", "-0.68 | -2.21 | 1.473 | (3.866)", "-0.50 | -1.63 | 0.656 | (2.959)", "-0.33 | -1.07 | 0.237 | (2.286)", "0.00 | 0.00 | 0.000 | 1.307", "0.20 | 0.65 | 0.056 | 0.846", "0.40 | 1.30 | 0.196 | 0.481", "0.60 | 1.96 | 0.390 | 0.216", "0.80 | 2.61 | 0.627 | 0.054", "1.00 | 3.26 | 0.908 | 0.000", "1.32 | 4.31 | 1.477 | 0.146", "1.65 | 5.37 | 2.267 | 0.612", "1.97 | 6.42 | 3.319 | 1.414", "2.30 | 7.48 | 4.724 | 2.615"]}, "host_crystal": {"primitive_cell_Å": ["0.0000 0.0000 -2.9061", "3.8027 -6.5865 0.0000", "-7.6055 0.0000 0.0000"], "supercell_matrix": [[0, 2, 1], [0, 1, -1], [-4, -1, 0]], "nearest_image_Å": 13.2, "means_over_directions_in_r²SCAN": {"optical_permittivity": 4.02, "static_permittivity": 7.75, "mean_longitudinal_optical_phonon_meV": 130}, "masses_of_one_band_and_valley_in_HSE06": {"electron": {"density_of_states": 0.71, "harmonic_mean": 0.47}, "hole": {"density_of_states": 1.0, "harmonic_mean": 0.96}}}, "notes_on_the_results": {"notes_with_values_in_HSE06_unless_they_name_another_method": ["This Mg_Si–Si_N(-1) lies 0.06 eV above the lowest that was found at that charge, which lies on site 1 of N's 2 kinds (3 Si at a mean 1.73 Å in the crystal). The level between the two charges' lowest states, which needs a change of site, is at 3.95 eV from the valence band's edge.", "When the lowest Mg_Si–Si_N(-1) was given an electron, it relaxed to a state 0.74 eV above the lowest Mg_Si–Si_N(-2), which lies on site 2 of N's 2 kinds (3 Si at a mean 1.74 Å in the crystal).", "In r²SCAN the bound on the hole's barrier holds only on this straight line. Two parabolas with the mean relaxation energy would cross at under half that height, so a bent path may be far lower."]}, "run_times": ["HSE06 relaxation and search for lower electronic states in our DFT code, 4 runs (168 atoms): 17 to 27 s each on one H100.", "HSE06 in our DFT code: both charges' relaxations, the points of both curves, and the searches for lower electronic states (168 atoms): 152 s on one H100.", "HSE06 relaxation of the perfect supercell, and band edges in the primitive cell, in our DFT code (168 atoms): 27 s on one H200.", "HSE06 electron–phonon couplings with the band edges in our DFT code (168 atoms): 102 s on one H100.", "DD-r²SCAN in our DFT code: both charges' relaxations, the points of both curves, and the searches for lower electronic states (168 atoms): 179 s on one H100.", "DD-r²SCAN relaxation of the perfect supercell, and band edges in the primitive cell, in our DFT code (168 atoms): 17 s on one H200.", "HISS in our DFT code: both charges' relaxations, the points of both curves, and the searches for lower electronic states (168 atoms): 299 s on one H100.", "HISS relaxation of the perfect supercell, and band edges in the primitive cell, in our DFT code (168 atoms): 37 s on one H200.", "r²SCAN in our DFT code: both charges' relaxations, the points of both curves, and the searches for lower electronic states (168 atoms): 883 s on 32 vCPUs (Intel Xeon Platinum 8488C).", "r²SCAN relaxation of the perfect supercell, and band edges in the primitive cell, in our DFT code (168 atoms): 12 s on 32 vCPUs (AMD EPYC)."]}